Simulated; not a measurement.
{"formula": "Ag3Ga8", "space_group": "Pm-3m", "property": "optical response and colour of a metal", "method": {"name": "r²SCAN", "program": "dft", "known_error": "In our tests on 21 metals, its reflectance near 633 nm missed the measured one by 4 percentage points in the median, but by 19 to 28 in copper, TiN and AuAl₂, and in an earlier test by 38 in VN."}, "notes": ["The spectrum is that of independent particles, without local fields or spin–orbit coupling. The free electrons' damping isn't calculated, but taken as 0.1 eV. The transitions between bands are smeared by 0.1 eV, and their lifetimes, which would smooth peaks and dips, are left out.", "A reflectance is a flat surface's at normal incidence, and the colour is that of its mirror reflection in daylight. They and ε are means over polarisations. The film is free-standing and has that mean ε, and the sunlight is AM1.5G. The sphere is far smaller than the wavelength, and a value for a range is a mean over photon energy.", "r²SCAN puts the filled d bands of Ag too high, so any transitions from them begin too low, in a true metal by some tenths of an eV.", "The lowest plasmon is taken as the first energy at which ε₁ rises through zero with an ε₂ under 2, or under 5 if that zero is sharp. The strongest peak of energy loss can lie far higher. Over 8 eV ε₁ often grazes zero, so the plasmon can be many eV wide, and another zero could have counted. Its energy hasn't been tested against measurement."], "values": {"unscreened_plasma_energy_of_free_electrons_eV": 6.46, "lowest_plasmon_eV": 13.07, "interband_onset_eV": null, "reflectance_percent": {"450 nm": 80, "550 nm": 81, "633 nm": 83, "650 nm": 83}, "permittivity_at_633_nm": {"ε1": -30, "ε2": 20}, "interband_ε2": {"0.5 eV": 123, "0.75 eV": 112, "1 eV": 70, "1.25 eV": 62, "1.5 eV": 36, "2 eV": 19, "3 eV": 7.3, "5 eV": 3.1}, "plasmonic_quality_−ε1/ε2_at_633_nm": 1.5, "colour_CIELAB": {"L*": 92, "a*": 1, "b*": 1, "C*": 2}, "sunlight_absorbed_by_an_opaque_piece_percent": 18, "daylight_through_a_10_nm_film_percent": 17, "absorption_of_a_small_sphere_in_water_um2_per_um3": {"400 to 700 nm": 8.3, "700 to 1350 nm": 1.7}, "mean_interband_ε2_from_800_to_2500_nm": 78}, "structure": {"cell": {"a": 5.948}, "sites": [["Ag", "3c", 0, 0.5, 0.5], ["Ga", "8g", 0.224, 0.224, 0.224]], "relaxed_in": "r²SCAN", "starting_structure": "a calculated one from the Alexandria database"}, "ground_state": {"method": "r²SCAN", "program": "dft", "energy_above_hull_meV_per_atom": 90, "magnetic_order": "none"}, "notes_on_the_results": {"notes": ["With the transitions between bands, the lowest plasmon lies at 13.07 eV, where the mean ε₁ rises through zero and ε₂, with the free electrons' part, is 0.73.", "The mean ε₂ of the transitions between bands is already over 1 at 0.3 eV, the lowest energy that is looked at, so no onset is given. A clear window, in which it stays under 1 just above the plasmon, is looked for only where the plasmon lies under 5 eV.", "The absorption of a small sphere of it in water has no strong, clear peak between 0.5 and 5 eV, but rises to 159 μm² per μm³ by 5 eV. The sphere's plasmon needs ε₁ near −3.5 and a small ε₂."]}, "run_times": {"this_property": ["r²SCAN single point with independent-particle optics (11 atoms, 250 k-points, 145 bands, k·p interpolation between the k-points): 72 s on 4 vCPUs (AMD EPYC)."]}}